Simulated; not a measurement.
{"formula": "V12FeGe3", "space_group": "Pmmm", "property": "relaxed structure and formation energy", "method": {"name": "r²SCAN", "program": "dft", "known_error": "On magnetic metals in our tests, it missed measured formation enthalpies by 0.08 eV per atom and volumes by 2% on average. Its competing phases and elements may have used any of our builds. Put on one zero, their energies agreed within 0.13 meV per atom in nine of ten, but about one magnetic run in fifty ended in another state."}, "notes": ["A learned potential took the relaxation's first steps, and DFT finished it. No distortion of lower symmetry was looked for, except any that an order of spins or orbitals brings, so the crystal may be unstable against one.", "The hull is built from a list of measured and predicted phases of these elements, in the same method. Most of those were relaxed by a learned potential and then loosely by DFT, which in a few left the potential's cell as it was.", "In our tests the cohesive energies of 22 transition metals missed by 0.4 eV per atom on average, and a compound carries its elements' errors in proportion.", "The states at the Fermi level are averaged over about 0.1 eV.", "A label such as V1 counts that element's sites, in the structure's order.", "The formation energy is relative to bcc V, ferromagnetic bcc Fe and diamond Ge.", "Our list of phases has no other structure of this formula, so none was compared.", "r²SCAN puts the magnetic metals Cr, Fe and Co too low in energy beside many of their compounds, so one that has been made can seem unstable, most of all where that element is among its competing phases. In our tests, the formation energies of CoSb, Co₂P, Zr₂Co, HfCo₂, FeGe, FeSi and Cr₃Si lay about 0.1 to 0.2 eV per atom above measured ones, but those of Pt's alloys with Cr or Fe (CrPt₃, FePt, FePt₃ and Fe₃Pt) lay about as far below.", "r²SCAN can give a metal moments that are too large, or that the real one lacks, and can choose the wrong order."], "values": {"formation_energy_eV_per_atom": -0.303, "energy_above_hull_meV_per_atom": 7, "cohesive_energy_eV_per_atom": 4.83, "band_gap_eV": 0.0, "states_at_fermi_level_per_eV_per_atom": 0.99, "unenhanced_sommerfeld_coefficient_mJ_per_K2_per_mol_of_atoms": 2.33, "density_g_per_cm3": 7.03, "volume_Å3_per_atom": 13.07, "magnetic_order": "ferrimagnetic", "kind_of_order_is_decided_in_this_method": true, "net_moment_μB_per_formula_unit": 0.71, "dimensions_of_bonding": 3, "is_polar": false, "nearest_neighbours_Å": {"V–V": 2.2, "V–Fe": 2.59, "V–Ge": 2.61}, "neighbours": {"V1 and V3": "10 V (2 at 2.20 to 2.41 and 8 at 2.85 to 2.89 Å), 2 Fe at 2.60 to 2.62 Å and 2 Ge at 2.65 to 2.67 Å", "V2 and V4": "10 V (2 at 2.32 to 2.46 and 8 at 2.87 to 2.94 Å) and 4 Ge at 2.61 to 2.65 Å", "V5": "10 V (2 at 2.31 to 2.40 and 8 at 2.85 to 2.94 Å), 1 Fe at 2.59 Å and 3 Ge (2 at 2.64 and 1 at 2.66 Å)", "Fe": "12 V (4 at 2.59, 4 at 2.60 and 4 at 2.62 Å) [distorted icosahedron]", "Ge1 and Ge2": "12 V at 2.61 to 2.67 Å [icosahedron]"}, "lowest_mixture_of_other_formulas": [{"formula": "V3Ge", "space_group": "Pm-3n", "share_of_atoms": 0.75, "formation_energy_eV_per_atom": -0.384, "structure_is_from": "the Materials Project"}, {"formula": "V3Fe", "space_group": "P4/mmm", "share_of_atoms": 0.25, "formation_energy_eV_per_atom": -0.085, "structure_is_by_analogy": true}], "energy_above_that_mixture_meV_per_atom": 7}, "structure": {"cell": {"a": 4.707, "b": 4.708, "c": 9.436}, "sites": [["V", "2m", 0, 0.2555, 0], ["V", "2n", 0, 0.2462, 0.5], ["V", "2s", 0.5, 0, 0.1165], ["V", "2s", 0.5, 0, 0.3699], ["V", "4x", 0.2551, 0.5, 0.2454], ["Fe", "1f", 0.5, 0.5, 0], ["Ge", "1h", 0.5, 0.5, 0.5], ["Ge", "2q", 0, 0, 0.2503]], "relaxed_in": "r²SCAN", "before_relaxation": {"source": "a calculated one from the Alexandria database", "space_group": "Pmmm", "cell": {"a": 4.719, "b": 4.729, "c": 9.476}, "sites": [["V", "2m", 0, 0.2555, 0], ["V", "2n", 0, 0.2444, 0.5], ["V", "2s", 0.5, 0, 0.117], ["V", "2s", 0.5, 0, 0.37], ["V", "4x", 0.2546, 0.5, 0.2431], ["Fe", "1f", 0.5, 0.5, 0], ["Ge", "1h", 0.5, 0.5, 0.5], ["Ge", "2q", 0, 0, 0.2508]]}}, "notes_on_the_results": {"notes": ["The relaxed crystal is itself among the listed phases, one from Alexandria."]}, "run_times": {"relaxation_and_ground_state": ["The learned potential PET-OMat, first guess at the structure, which DFT may not use (16 atoms): 8 s on 4 vCPUs (AMD EPYC).", "r²SCAN single point, 2 runs (16 atoms): 20 s (216 k-points, light settings) and 23 s (48 k-points, spin-polarised) on 4 vCPUs (AMD EPYC).", "r²SCAN single point, 24 runs (spin-polarised): from 8 s (16 atoms, 216 k-points, light settings) to 74 s (32 atoms, 224 k-points) on 16 vCPUs (AMD EPYC), summing to 10 min.", "r²SCAN relaxation (16 atoms, 180 k-points, spin-polarised, 6 steps): 32 s on 16 vCPUs (AMD EPYC).", "r²SCAN single point (16 atoms, 180 k-points, spin-polarised, light settings): 69 s on 16 vCPUs (AMD EPYC).", "r²SCAN single point with band energies (16 atoms, 448 k-points, bands at 207 k-points, spin-polarised): 58 s on 16 vCPUs (AMD EPYC).", "Together these used 3.4 vCPU-hours."]}}